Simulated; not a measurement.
{"property": "adsorption energy beyond DFT", "adsorbate": "SiMe3Cl", "adsorbate_name": "chlorotrimethylsilane", "adsorbate_formula": "C3H9ClSi", "surface": "bare α-Al₂O₃(0001)", "series": ["Adsorption of trimethylsilyl compounds, Me3SiX, on bare α-Al₂O₃(0001), changing the group X", "Adsorption of the methylchlorosilanes on bare α-Al₂O₃(0001), changing the number of Cl", "Adsorption of SiMe3Cl on bare oxides, changing the oxide", "Adsorption of SiMe3Cl on bare Al₂O₃, changing its form and face", "Adsorption of SiMe3Cl on α-Al₂O₃(0001), changing how the surface is ended"], "definition": "The energy of the slab with one adsorbate, less those of the relaxed clean slab and the free adsorbate, so that a negative one means binding. It has no zero-point, thermal or spin–orbit term.", "slab": "The slab was cut from the bulk crystal, with 4 Al–O₃–Al layers, of which the lowest is held. Its back is bare and relaxed. Its cell has 56 Al and 84 O, and one adsorbate on one side, which is 0.73 per nm².", "structures": "A value beyond DFT is from single points on r²SCAN+rVV10's lattice and structures, and not at its own minimum. The structure with the adsorbate is the lowest found in which it stays whole, from poses that learned potentials proposed. Its Cl is bonded to 1 Al of the surface.", "methods": {"RPA": "Exact exchange and the RPA's correlation on PBEsol's orbitals, with PAW, cutoffs of 570 eV for the orbitals and 200 eV for the response, and the DFT code's own corrections for that cutoff and for the mesh. It takes the whole slab, without spin, in a cell 24 Å high, with the Γ point, and the free adsorbate in a box. rSE adds renormalised single excitations.", "the functionals": "Plane-wave PAW DFT, with a dipole correction and Gaussian smearing of 0.01 eV, extrapolated to none. r²SCAN+rVV10 relaxed the slabs at a cutoff of 570 eV with the Γ point. rev-vdW-DF2, RPBE-D3, HSE06-D3 and ωB97M-V are self-consistent single points on those structures, at 510 eV (570 for ωB97M-V). D3 is the dftd3 library's, with zero damping for RPBE and Becke–Johnson damping for HSE06. The free adsorbate is in a box, at Γ, relaxed from a conformer that the learned potential OrbMol chose. The DFT code's cutoffs are the middle of a smooth edge, and its single points have its search for lower electronic states. The slab's runs have no spin, and that with the adsorbate was tested for a magnetic state."}, "known_errors": {"beyond DFT": "This sort of face and adsorbate is unchecked against measurements. Against 25 measured energies of small molecules on bare MgO, TiO₂ and ZnO, RPA+rSE erred by 0.15 eV (24%) on average, nearly all by binding too strongly, which met our marks; RPA erred by 0.09 eV (15%) on average, which met our marks; r²SCAN+rVV10 erred by 0.12 eV (20%) in the same cases. In 76 adsorptions on covalent faces, mostly weak ones (with a median of 0.4 eV), correcting a cluster to CCSD(T) moved RPA+rSE by 0.03 eV (6%) on average, and the RPA alone lay 0.09 eV (17%) from the result. In tests of convergence alone, a finer mesh or a higher response cutoff moved the RPA by 0.01 eV (1%) on average.", "the functionals": "Against 25 measured energies of small molecules on bare MgO, TiO₂ and ZnO, r²SCAN+rVV10 passed our check. It missed them by 0.12 eV on average (20% of their mean), always binding too strongly, and changes between like cases by 0.08 eV (23%). The other methods' errors in the energies were 9% in rev-vdW-DF2, 17% in RPBE-D3, 24% in HSE06-D3 and 19% in ωB97M-V. None of those adsorbates had Cl or Si, so this case counts as unchecked. In 76 adsorptions of molecules on silicon and, less often, its oxide and nitride, mostly weak ones, the mean differences from our values corrected to CCSD(T) were 8% (0.05 eV) for r²SCAN+rVV10, 10% for rev-vdW-DF2, 12% for ωB97M-V, 15% for RPBE-D3 and 17% for HSE06-D3. In 70 random cases, two searches that were at least as thorough as this one differed by over 0.05 eV in five (by up to 1.2 eV, or about 50%), and in a sixth only one of them found a minimum with the molecule whole. So a lower structure is missed in a few per cent or more. In 25 cases, 1.3 to 2 times the area moved the energy by 0.02 eV on average (1%), and 0.19 at most. In 27 cases on nine crystalline faces, a slab half as thick again moved it by 0.01 eV on average (1%) and 0.08 at most, but on rutile TiO₂(110) the thickness moved it by up to 0.3 eV (12%)."}, "notes": ["In r²SCAN+rVV10 the search also met a lower product of a reaction, so the whole adsorbate is at best metastable."], "adsorption_energy_eV": {"RPA+rSE": -1.04, "RPA": -0.88, "r²SCAN+rVV10": -1.13, "rev-vdW-DF2": -1.01, "RPBE-D3": -1.07, "HSE06-D3": -1.31, "ωB97M-V": -1.15}, "agreement": "All the methods agree on the sign.", "parts_of_RPA+rSE_eV": {"without_correlation": 0.02, "RPA_correlation": -0.9, "single_excitations": -0.16}, "structure": {"about": "In Å, from the slab's nearest atom, with z along the outward normal.", "cell_ang": [[12.576, 0.0, 0.0], [-6.288, 10.891, 0.0], [0.0, 0.0, 28.0]], "adsorbate": ["Si 0.62 -2.90 3.69", "C 2.27 -3.56 3.18", "H 3.06 -2.97 3.66", "H 2.39 -4.60 3.48", "H 2.41 -3.50 2.10", "C 0.27 -3.15 5.50", "H 0.95 -2.54 6.09", "H -0.75 -2.86 5.75", "H 0.42 -4.19 5.79", "C 0.22 -1.21 3.09", "H -0.79 -0.92 3.40", "H 0.93 -0.49 3.51", "H 0.28 -1.15 2.00", "Cl -0.85 -4.21 2.78"], "nearest_atoms_of_the_slab": ["O 0.00 0.00 0.00", "Al -0.68 -4.08 0.43", "O 3.53 -3.96 0.00", "O 1.62 -2.03 0.02", "O -0.94 -2.44 -0.01", "O 0.87 -4.65 -0.01", "Al 1.99 -3.56 -0.87", "O -1.96 -5.12 -0.02", "Al 0.22 -1.50 -1.15", "Al -1.58 0.60 0.09", "Al 3.82 -5.62 0.10", "Al 2.92 -0.96 0.02", "O 4.50 -1.55 0.01", "O 2.64 0.71 0.01", "Al 1.12 1.12 -0.86", "O -2.87 -0.48 0.00", "O 2.51 -6.69 0.01"]}, "run_times": ["the RPA on PBEsol's orbitals, in the DFT code (154 atoms): 75 s on one H200.", "the RPA on PBEsol's orbitals, in the DFT code (140 atoms): 72 s on one H100.", "the RPA on PBEsol's orbitals, for the free adsorbate, in the DFT code (14 atoms): 30 s on one H200."]}